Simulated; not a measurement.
{"formula": "Ca3TeO6", "space_group": "P2_1/c", "property": "band gap under pressure", "method": {"name": "r²SCAN, from cells of slightly less and more volume with the shape and atoms relaxed, at 0 K", "program": "dft", "known_error": "In our tests of r²SCAN on nine mostly stiff crystals without moments, the gap's dE/d ln V was on average 1.0 eV from the measured one and its dE/dP 7 meV per GPa, though a soft crystal's error per GPa can be many times that."}, "notes": ["The slopes leave out spin–orbit coupling, which can change them.", "The remaining notes are on the crystal's structure and ground state.", "The gap in r²SCAN is typically 20 to 30% too narrow, by our tests."], "values": {"gap_slope_with_pressure_meV_per_GPa": 62.1, "gap_slope_with_log_volume_eV": -7.8, "least_direct_gap_slope_with_log_volume_eV": -8.38, "hydrostatic_bulk_modulus_GPa": 125}, "structure": {"cell": {"a": 5.566, "b": 5.812, "c": 9.742, "beta": 124.55}, "sites": [["Ca", "2a", 0, 0, 0], ["Ca", "4e", 0.2288, 0.0549, 0.745], ["Te", "2d", 0.5, 0, 0.5], ["O", "4e", 0.1689, 0.1784, 0.4505], ["O", "4e", 0.26, 0.7258, 0.43], ["O", "4e", 0.3885, 0.0542, 0.2752]], "relaxed_in": "r²SCAN", "starting_structure": "a calculated one from the Materials Project"}, "ground_state": {"method": "r²SCAN", "program": "dft", "energy_above_hull_meV_per_atom": 0, "band_gap_eV": 4.35, "band_gap_with_spin_orbit_eV": 4.35, "magnetic_order": "none"}, "notes_on_the_results": {"notes": ["With 2% less and more volume (steps of 0.02 in ln V), and the shape and atoms relaxed, the pressure changes by +2.62 and −2.40 GPa, which is a bulk modulus of 125 GPa. Each 1% of volume changes a by 0.34%, b by 0.28% and c by 0.39%, and the angles too.", "The r²SCAN gap changes by +156 meV when squeezed and by −155 meV when stretched, so dE/d ln V is −7.80 eV and dE/dP is 62.1 meV per GPa.", "The least direct gap changes by +168 meV when squeezed and by −167 meV when stretched, so its dE/d ln V is −8.38 eV and its dE/dP is 66.8 meV per GPa."]}, "run_times": {"this_property": ["r²SCAN relaxation in a fixed cell, 9 runs (20 atoms, 150 k-points): from 12 s (1 step) to 23 s (4 steps) on 16 vCPUs (AMD EPYC), summing to 2.4 min.", "r²SCAN single point with band energies, 3 runs (20 atoms, 36 k-points, bands at 56 k-points): 8 to 10 s each on 16 vCPUs (AMD EPYC), summing to 28 s.", "Together these used 45 vCPU-minutes."]}}